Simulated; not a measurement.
{"formula": "C6H12Cl2GeSe2", "space_group": "Cmc2_1", "property": "surface energy and band edges", "of": {"face": "(0 2 1)", "terminations": ["H, with CH2 at 1.08 Å beneath it as cut", "H, with 2 H at 0.64 Å beneath it as cut"]}, "method": {"name": "r²SCAN+rVV10 on a slab", "program": "dft"}, "notes": ["The cut isn't flat, but goes round some atoms.", "The cut breaks no bond between nearest neighbours.", "The slab's two sides differ, so its energy and stress are their means, and any pair of numbers is in the order of the terminations.", "The slab is bare and stoichiometric. A learned potential (PET-OMat) chose its cut.", "The remaining notes are on the crystal's structure and ground state.", "The gap in r²SCAN+rVV10 is typically 20 to 30% too narrow, by our tests."], "caution": "Some of these results are doubtful; see the notes after them.", "structure": {"cell": {"a": 8.985, "b": 11.466, "c": 10.561}, "sites": [["Ge", "4a", 0, 0.0764, -0.003], ["C", "4a", 0, 0.2236, 0.5844], ["C", "4a", 0, 0.4255, 0.2939], ["C", "8b", 0.1446, 0.3796, 0.3491], ["C", "8b", 0.1447, 0.2846, 0.6169], ["H", "4a", 0, 0.1423, 0.6398], ["H", "4a", 0, 0.1959, 0.4852], ["H", "4a", 0, 0.4017, 0.1932], ["H", "4a", 0, 0.4791, 0.7974], ["H", "8b", 0.1504, 0.2845, 0.3481], ["H", "8b", 0.1475, 0.3112, 0.716], ["H", "8b", 0.2394, 0.2274, 0.5983], ["H", "8b", 0.2389, 0.413, 0.2948], ["Se", "8b", 0.1866, 0.4297, 0.5239], ["Cl", "4a", 0, 0.0931, 0.2169], ["Cl", "4a", 0, 0.2727, 0.9522]], "relaxed_in": "r²SCAN+rVV10", "starting_structure": "a measured one from the Crystallography Open Database", "slab": {"atoms": 184, "thickness_A": 20.2, "surface_cell": {"a": 8.99, "b": 12.83, "gamma": 110.5}}}, "values": {"mean_surface_energy_J_per_m2": null, "ionisation_energy_eV": null, "electron_affinity_eV": null}, "ground_state": {"method": "r²SCAN+rVV10", "program": "dft", "energy_above_hull_meV_per_atom": 98, "magnetic_order": "none"}, "notes_on_the_results": {"notes": ["As cut, the slab has an electric field inside, from a polar cut or from charge that passes between its sides, and it wasn't relaxed. Another termination of this face needn't have one. Such a field tilts a slab's levels, and makes its energy depend on its thickness. So its figures are unreliable, and none is given as a value."], "on_the_method": {"known_error": "None applies, since it gives no value."}}, "run_times": {"this_property": ["The learned potential PET-OMat, first guess at the structure, which DFT may not use (46 atoms): 21 s on 4 vCPUs (Intel Xeon).", "The learned potential PET-OMat, screening and relaxations of candidate slabs, 7 runs: from 7 s (at most 128 atoms) to 14 min (at most 200 atoms, 8 faces) on 16 vCPUs, summing to 40 min.", "r²SCAN+rVV10 relaxation in a fixed cell, 6 runs (cell with vacuum): from 49 s (138 atoms, 4 k-points, 7 steps) to 2.5 min (138 atoms, 6 k-points, 10 steps) on 16 vCPUs, summing to 8.8 min.", "r²SCAN+rVV10 single point, 20 runs: from 9 s (46 atoms, 3×3×3 k-mesh) to 3.2 min (138 atoms, 64 k-points, cell with vacuum) on 16 vCPUs, summing to 13 min.", "r²SCAN+rVV10 single point with band energies, 4 runs: from 10 s (46 atoms, 24 k-points, bands at 1 k-point) to 93 s (138 atoms, 6 k-points, bands at 14 k-points, cell with vacuum) on 16 vCPUs, summing to 4.2 min.", "r²SCAN+rVV10 single point with band energies (46 atoms, 16 k-points, bands at 1 k-point): 21 s on 4 vCPUs (AMD EPYC).", "HSE06 single point with band energies (46 atoms, 24 k-points, bands at 2 k-points): 49 s on 32 vCPUs (Intel Xeon).", "HSE06 single point, 3 runs (92 atoms, 4 k-points, cell with vacuum): 78 s to 1.9 min each on 16 vCPUs (AMD EPYC), summing to 4.6 min.", "Together these used 19 vCPU-hours.", "These runs were for 7 cuts of its faces together."]}}